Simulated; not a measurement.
{"formula": "SrCu2AlSi", "space_group": "Imm2", "property": "Bader charges", "method": {"name": "r²SCAN, with Bader's analysis of the density", "program": "our DFT code", "known_error": "In our tests on over 100 crystals, our DFT code's and VASP's mean charges of an element differed by 0.01 e in the median, and by about 0.3 e at most, in perchlorates, where our DFT code's match a calculation with all the electrons."}, "notes": ["Sites are numbered by element in the order of the structure's list, and are given only where an element's atoms differ by 0.05 e or more.", "A Bader charge is not an oxidation state: in a salt it's usually smaller, and in an alloy it also counts how the atoms share the space.", "Our own script averages the atoms' charges, and gives any maximum of the density on a bond between two like atoms of a non-metal or metalloid to those atoms.", "Electrons between the atoms, as in an electride, count as an atom's unless the density has a maximum there."], "structure": {"cell": {"a": 4.137, "b": 4.159, "c": 10.589}, "sites": [["Sr", "2a", 0, 0, 0], ["Cu", "2a", 0, 0, 0.3871], ["Cu", "2b", 0, 0.5, 0.7388], ["Al", "2b", 0, 0.5, 0.255], ["Si", "2a", 0, 0, 0.6178]], "relaxed_in": "r²SCAN", "starting_structure": "a calculated one from the Alexandria database"}, "values": {"mean_charges_e": {"Sr": 1.34, "Cu": -0.65, "Al": 1.33, "Si": -1.39}, "charges_of_unlike_sites_e": {"Cu1": -0.97, "Cu2": -0.32}, "mean_basin_volumes_Å3": {"Sr": 17.7, "Cu": 18.7, "Al": 10.9, "Si": 25.1}}, "ground_state": {"method": "r²SCAN", "program": "our DFT code", "energy_above_hull_meV_per_atom": 112, "magnetic_order": "none"}, "run_times": {"this_property": ["Our DFT code, r²SCAN single point with Bader charges (5 atoms, 960 k-points): 29 s on 4 vCPUs (Intel Xeon)."]}}